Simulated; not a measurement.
{"formula": "Zr2RhIr", "space_group": "Cmcm", "property": "electric field gradients and quadrupole couplings", "method": {"name": "r²SCAN", "program": "dft", "known_error": "These runs use's own PAW data, which differ from the ground state's."}, "notes": ["The gradients are for atoms at rest. Vzz is the tensor's principal value of largest size. A coupling is the size of eQVzz/h, for the isotope's tabulated quadrupole moment Q (Stone, IAEA, INDC(NDS)-0833, 2021). A site's number counts its element's sites in the structure's order.", "Spin–orbit coupling is left out, which can move the gradients at and beside Ir. In our tests it moved some heavy elements' by next to nothing, and Bi's in Bi₂Se₃ by over half."], "caution": "Some of these results are doubtful; see the notes after them.", "values": {"sites": {"Zr1": {"Vzz_1e21_V_per_m2": 4.35, "asymmetry": 0.07, "isotope": "91Zr", "quadrupole_coupling_size_MHz": 18.5, "highest_NQR_line_MHz": 5.55}, "Zr2": {"Vzz_1e21_V_per_m2": -1.98, "asymmetry": 0.44, "isotope": "91Zr", "quadrupole_coupling_size_MHz": 8.41, "highest_NQR_line_MHz": 2.44}, "Rh": {"Vzz_1e21_V_per_m2": -7.75, "asymmetry": 0.73}, "Ir": {"Vzz_1e21_V_per_m2": 19.6, "asymmetry": 0.53, "Vzz_axis": "along a", "isotope": "191Ir", "quadrupole_coupling_size_MHz": 386, "highest_NQR_line_MHz": 202}}}, "structure": {"cell": {"a": 3.42, "b": 19.809, "c": 4.31}, "sites": [["Zr", "4c", 0, 0.0617, 0.25], ["Zr", "4c", 0, 0.8042, 0.25], ["Rh", "4c", 0, 0.4443, 0.25], ["Ir", "4c", 0, 0.6676, 0.25]], "relaxed_in": "r²SCAN", "starting_structure": "a calculated one from the Open Quantum Materials Database"}, "ground_state": {"method": "r²SCAN", "program": "dft", "energy_above_hull_meV_per_atom": 0, "magnetic_order": "none"}, "notes_on_the_results": {"notes": ["By Löwdin's projections in the DFT code, Ir's d orbitals hold 8.03 electrons, and dxy + dx²−y² − (dxz + dyz)/2 − dz² is −0.05, with z along the axis of Vzz. These counts move charge from anions to cations, so they compare only between sites with like neighbours, and to about 0.03 electron. A positive imbalance makes Vzz more positive, but uneven p orbitals, which aren't counted, often outweigh it.", "The gradient at Ir is less sure than the known error says.", "At Zr1, Zr2 and Rh, a coarser mesh of k-points may change the gradient by up to a quarter, or by 0.04 × 10²¹ V/m² where it is small."]}, "run_times": {"this_property": ["r²SCAN single point with electric field gradients (8 atoms, 2,750 k-points): 2.6 min on 4 vCPUs (Intel Xeon).", "r²SCAN single point with electric field gradients on a coarser k-mesh as a check (8 atoms, 1,280 k-points): 51 s on 4 vCPUs (Intel Xeon).", "r²SCAN single point (8 atoms, 640 k-points): 36 s on 4 vCPUs (AMD EPYC).", "Together these used 16 vCPU-minutes."]}}